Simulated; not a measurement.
{"formula": "C14H14Cl2CuN2", "space_group": "P-1", "property": "refractive index and optical absorption", "method": {"name": "r²SCAN+rVV10 by independent particles, moved to HSE06's gap, without excitons, local fields, phonons or spin–orbit coupling", "program": "dft", "known_error": "We have no test on magnets, and in our tests on 54 other crystals with direct gaps over 1.2 eV, it missed the refractive index measured below the gap by 3% on average."}, "notes": ["In a magnet one shift for all transitions is crude, and those within an ion's own shell, which colour many such crystals, are missing. Local fields, which are strong in a molecule or a molecular ion, would lower the index most along its bonds, and can halve the birefringence.", "The onsets share the error of HSE06's gap. In our tests on 44 magnetic insulators of 3d metals, HSE06 missed the measured gap, mostly an edge of absorption, by 0.7 eV on average, and was usually too wide.", "The remaining notes are on the crystal's structure and ground state.", "r²SCAN binds monovalent Cu in halides too weakly against divalent Cu and the metal, by 0.3 to 0.5 eV for each Cu atom in our tests against measurement. So it makes the real CuCl, CuBr and CuI unstable, and halides with less Cu too stable.", "Without a U, the gap in r²SCAN+rVV10 of a compound with moments on an open d shell can be several times too narrow.", "r²SCAN+rVV10 can choose the wrong magnetic order, or give one to a crystal that really has none."], "values": {"refractive_index_at_long_wavelengths": 1.89, "electronic_permittivity": 3.56, "refractive_index_at_589_nm": 2.01, "refractive_index_at_589_nm_by_polarisation": {"at 8° from c": 1.63, "at 5° from a": 1.99, "nearly perpendicular to the ac plane": 2.36}, "birefringence_at_long_wavelengths": 0.544, "birefringence_at_589_nm": 0.727, "abbe_number": null, "onset_of_direct_absorption_at_1_per_μm_eV": 2.45, "onset_above_band_gap_eV": 0.04, "onset_of_direct_absorption_at_10_per_μm_eV": 3.17, "direct_absorption_at_589_nm_per_μm": 0, "efficiency_of_an_ideal_solar_cell_0.5_μm_thick_by_direct_absorption_percent": 11.3}, "structure": {"cell": {"a": 8.077, "b": 9.547, "c": 9.757, "alpha": 66.47, "beta": 88.61, "gamma": 81.31}, "sites": [["N", "2i", 0.0369, 0.2935, 0.2651], ["N", "2i", 0.201, 0.0125, 0.3553], ["H", "2i", -0.0068, 0.6603, 0.3988], ["H", "2i", 0.0747, 0.8021, 0.0179], ["H", "2i", 0.1791, 0.0773, 0.6791], ["H", "2i", 0.159, -0.0016, 0.0538], ["H", "2i", 0.1829, 0.7875, 0.7577], ["H", "2i", 0.1996, 0.5264, 0.134], ["H", "2i", 0.2887, 0.59, 0.7268], ["H", "2i", 0.3023, 0.6326, 0.4469], ["H", "2i", 0.307, 0.0279, 0.9115], ["H", "2i", 0.3543, 0.0529, 0.0736], ["H", "2i", 0.4256, 0.8654, 0.4203], ["H", "2i", 0.4849, 0.2178, 0.7892], ["H", "2i", 0.4751, 0.7499, 0.05], ["H", "2i", 0.4778, 0.5973, 0.2304], ["Cu", "2i", 0.2769, 0.2065, 0.3334], ["C", "2i", 0.0052, 0.2844, 0.9268], ["C", "2i", 0.0362, 0.5503, 0.7913], ["C", "2i", 0.0344, 0.0299, 0.3263], ["C", "2i", 0.0447, 0.0948, 0.6585], ["C", "2i", 0.0504, 0.8127, 0.7249], ["C", "2i", 0.0519, 0.7595, 0.3854], ["C", "2i", 0.0663, 0.5613, 0.1386], ["C", "2i", 0.1768, 0.2373, 0.9228], ["C", "2i", 0.2082, 0.5046, 0.784], ["C", "2i", 0.2227, 0.7436, 0.4136], ["C", "2i", 0.2521, 0.0703, 0.9942], ["C", "2i", 0.2795, 0.3499, 0.8486], ["C", "2i", 0.293, 0.8733, 0.3984], ["C", "2i", 0.4633, 0.3034, 0.8384], ["Cl", "2i", 0.3249, 0.3563, 0.4467], ["Cl", "2i", 0.4652, 0.8547, 0.7311]], "relaxed_in": "r²SCAN+rVV10", "starting_structure": "a measured one from the Crystallography Open Database"}, "ground_state": {"method": "r²SCAN+rVV10", "program": "dft", "energy_above_hull_meV_per_atom": 206, "magnetic_order": "antiferromagnetic"}, "notes_on_the_results": {"notes": ["Every transition is moved up by 1.16 eV, which makes the least direct gap 2.42 eV, as in HSE06. That is also its band gap, to within 0.02 eV.", "The transition across r²SCAN+rVV10's least direct gap is forbidden or nearly so: its Kane energy 2|p|²/m is under 0.01 eV. The first transition at that point whose mean Kane energy is 1 eV or more lies 2.78 eV higher.", "Some polarisation reaches 1 per μm at 2.43 eV, and each has done so by 2.68 eV. But they don't all reach it at once until 3.12 eV.", "Up to 9 eV, the mean ε₂, smoothed by 0.1 eV, has 5 peaks, of which the lowest in energy and the most prominent are 0.35 at 2.6 eV, 3.8 at 3.5 eV, 2.2 at 5.1 eV and 3.2 at 6.5 eV.", "The mean index rises by 0.0657 from 656 to 486 nm, for an Abbe number of 15.5, which doesn't count, since the crystal absorbs at or near those wavelengths.", "Sunlight (AM1.5G) offers 7.4 mA/cm² above the band gap of 2.41 eV, of which a film 500 nm thick on a mirror, with no reflection at its front, absorbs 5.8. With only the radiative loss of a perfect absorber with that gap, a film's efficiency would be 11.3%."]}, "run_times": {"this_property": ["HSE06 single point with band energies (132 atoms, 4 k-points, bands at 6 k-points, spin-polarised): 3.3 min on 32 vCPUs (Intel Xeon).", "r²SCAN+rVV10 single point with independent-particle optics (132 atoms, 32 k-points, 8-point k-mesh for the optics, 550 bands, k·p interpolation between the k-points, spin-polarised): 6.1 min on 16 vCPUs (Intel Xeon).", "r²SCAN+rVV10 single point with independent-particle optics (132 atoms, 32 k-points, 1 k-point for the optics, 157 empty bands, spin-polarised): 7.8 min on 16 vCPUs (Intel Xeon).", "Together these used 5.5 vCPU-hours."]}}